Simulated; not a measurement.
{"formula": "C9H16BNS", "space_group": "Cc", "property": "spin–orbit splittings at the band edges", "method": {"name": "r²SCAN with spin–orbit coupling", "program": "dft", "known_error": "In our tests on 11 semiconductors with no atom heavier than tellurium, r²SCAN's split-off energies were typically 5% under the measured ones (in Carrier and Wei, arXiv:cond-mat/0403409), while its gaps are usually too narrow, and its spin splittings have had only one test against measurement (Sakano et al., arXiv:1205.3005)."}, "notes": ["The bands, and so the gap, were made self-consistent with spin–orbit coupling, with no atom moved.", "Coordinates of k are in the reciprocal axes of the conventional cell.", "The remaining notes are on the crystal's structure and ground state.", "In a crystal of molecules, the gap in r²SCAN+rVV10 was typically 35 to 45% narrower than by G₀W₀ in our tests."], "values": {"r²SCAN_gap_without_the_coupling_eV": 3.53, "r²SCAN_gap_with_the_coupling_eV": 3.53, "valence_top_at": "zone-boundary point k = (0, 1, 0)", "conduction_bottom_at": "near k = (0.5, 0.08, 0)", "valence_spin_splitting_meV": 0, "valence_spin_splitting_coefficient_α_eV_Å": "under 0.05", "conduction_spin_splitting_meV": 0, "conduction_spin_splitting_coefficient_α_eV_Å": "under 0.05"}, "structure": {"cell": {"a": 5.863, "b": 26.057, "c": 7.153, "beta": 112.7}, "sites": [["C", "4a", 0, 0.0164, 0], ["C", "4a", 0.0288, 0.0976, 0.846], ["C", "4a", 0.0537, 0.3303, 0.6455], ["C", "4a", 0.141, 0.0556, 0.9672], ["C", "4a", 0.1302, 0.4388, 0.2903], ["C", "4a", 0.2433, 0.4806, 0.4104], ["C", "4a", 0.2709, 0.399, 0.2567], ["C", "4a", 0.4149, 0.3813, 0.8284], ["C", "4a", 0.4599, 0.2937, 0.7352], ["H", "4a", 0.021, 0.1957, 0.6334], ["H", "4a", 0.0616, 0.3438, 0.5037], ["H", "4a", 0.0874, 0.016, 0.5954], ["H", "4a", 0.1038, 0.12, 0.4406], ["H", "4a", 0.1399, 0.1281, 0.8213], ["H", "4a", 0.1488, 0.2063, 0.3476], ["H", "4a", 0.1306, 0.4893, 0.9353], ["H", "4a", 0.2051, 0.2658, 0.9759], ["H", "4a", 0.3414, 0.0537, 0.0369], ["H", "4a", 0.3032, 0.4068, 0.8791], ["H", "4a", 0.383, 0.2552, 0.7201], ["H", "4a", 0.414, 0.3946, 0.6837], ["H", "4a", 0.4562, 0.3069, 0.589], ["H", "4a", 0.4419, 0.144, 0.1952], ["H", "4a", 0.4302, 0.0636, 0.7209], ["H", "4a", 0.4766, 0.2082, 0.1254], ["B", "4a", 0.3083, 0.3069, 0.016], ["N", "4a", 0.3079, 0.3289, 0.8041], ["S", "4a", 0.1051, 0.3462, 0.1145]], "relaxed_in": "r²SCAN+rVV10", "starting_structure": "a measured one from the Crystallography Open Database"}, "ground_state": {"method": "r²SCAN+rVV10", "program": "dft", "energy_above_hull_meV_per_atom": 165, "magnetic_order": "none"}, "notes_on_the_results": {"notes": ["Without the coupling, the conduction edge at the zone-boundary point k = (0.5, 0.5, 0) has three levels within 265 meV. With it, the second pair of levels there lies 249 meV higher than the first, and the third 265 meV higher. The closest fit to one threefold level has a split-off energy of under 1 meV. That doesn't count as a value, since unrelated levels can fit so small an energy by chance.", "Without the coupling, the valence edge isn't a threefold level that lies clear of the other bands, so it gets no split-off energy.", "Spins at the valence edge: the band's two branches lie within 1 meV of each other. Near the zone-boundary point k = (0, 1, 0) they have no splitting that is linear in k, or one with a coefficient under 0.05 eV Å.", "Spins at the conduction edge: the band's two branches lie within 1 meV of each other. Near the zone-boundary point k = (0.5, 0.5, 0) they have no splitting that is linear in k, or one with a coefficient under 0.05 eV Å."]}, "run_times": {"this_property": ["r²SCAN single point, 2 runs (56 atoms): 13 s (30 k-points) and 24 s (100 k-points) on 16 vCPUs (AMD EPYC).", "r²SCAN single point with band energies, 2 runs (56 atoms, 30 k-points): 15 s (bands at 12 k-points) and 32 s (bands at 66 k-points) on 16 vCPUs (AMD EPYC).", "r²SCAN+SOC single point with band energies (56 atoms, 30 k-points, with a search for the band edges over many further k-points): 79 s on 16 vCPUs (AMD EPYC).", "Together these used 43 vCPU-minutes."]}}